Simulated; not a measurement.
{"formula": "Mg5ZrPd6", "space_group": "Immm", "property": "surface energy and work function", "of": {"face": "(0 1 1)", "termination": "half a plane of Mg, with Pd at 0.49 Å, Mg at 0.96 Å, Pd at 1.42 Å, Mg at 1.90 Å, Pd at 2.39 Å and Zr at 2.86 Å beneath it as cut"}, "method": {"name": "r²SCAN on a slab", "program": "dft", "known_error": "In our r²SCAN tests, work functions were 0.2 eV too low on average and up to 0.7 (37 faces of 16 crystals), and five elements' mean surface energies within 21% of measurement; compounds' are untested."}, "notes": ["The surface stress is rough: in our test on one face of a metal, it went from 0.8 to 1.9 N/m with the mesh and the thickness.", "The cut leaves half of one plane on each side, and a face that ends in a whole plane can have very different values.", "The cut breaks 35.1 Mg–Pd (2.75 to 2.79 Å), 14.6 Pd–Pd (3.13 to 3.23 Å), 11.7 Mg–Mg (3.16 to 3.22 Å) and 2.9 Mg–Zr (3.16 Å) bonds per nm², for the two new faces together.", "The slab is bare and stoichiometric. A learned potential (PET-OMat) chose its cut and starting positions, from which r²SCAN relaxed it. A reconstruction may have been missed, and no other thickness was tried."], "values": {"surface_energy_J_per_m2": 1.33, "work_function_eV": 3.6, "tensile_surface_stress_averaged_over_directions_N_per_m": 1.1, "outer_atoms_move_out_from_slab_middle_A": {"Mg": -0.05}}, "structure": {"cell": {"a": 4.577, "b": 6.321, "c": 13.556}, "sites": [["Mg", "2a", 0, 0, 0], ["Mg", "4i", 0, 0, 0.3313], ["Mg", "4j", 0.5, 0, 0.1669], ["Zr", "2d", 0.5, 0, 0.5], ["Pd", "4h", 0, 0.2521, 0.5], ["Pd", "8l", 0, 0.2513, 0.1657]], "relaxed_in": "r²SCAN", "starting_structure": "a calculated one from the Alexandria database", "slab": {"atoms": 48, "thickness_A": 11.5, "surface_cell": {"a": 7.82, "b": 9.15, "gamma": 107.0}}}, "ground_state": {"method": "r²SCAN", "program": "dft", "energy_above_hull_meV_per_atom": 2, "magnetic_order": "none"}, "notes_on_the_results": {"notes": ["Another cut of this face gives 1.33 J/m², as the mean of its two sides."]}, "run_times": {"this_property": ["The learned potential PET-OMat, first guess at the structure, which DFT may not use (12 atoms): 7 s on 4 vCPUs (AMD EPYC).", "The learned potential PET-OMat, screening and relaxations of candidate slabs, 3 runs (at most 112 atoms): from 28 s (1 face) to 4.4 min (15 faces) on 16 vCPUs, summing to 5.9 min.", "r²SCAN relaxation in a fixed cell, 4 runs (cell with vacuum): from 18 s (24 atoms, 48 k-points, 5 steps) to 1.7 min (48 atoms, 20 k-points, 4 steps) on 16 vCPUs, summing to 3.5 min.", "r²SCAN single point, 8 runs: from 23 s (24 atoms, 108 k-points, cell with vacuum) to 1.7 min (12 atoms, 1,044 k-points) on 16 vCPUs, summing to 6.3 min.", "Together these used 4.2 vCPU-hours.", "These runs were for 4 cuts of its faces together."]}}